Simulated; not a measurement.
{"formula": "Ti3Te4", "space_group": "C2/m", "property": "phonon-limited electrical resistivity", "method": {"name": "An attempt at harmonic phonons and their coupling to each spin's electrons by linear response in PBEsol, without spin–orbit coupling", "program": "dft", "known_error": "It leaves out magnons and disorder of the spins, and in our tests it gave 0.24 to 0.79 times the measured resistivities of seven magnets that are ordered at 300 K, and Fe's current a polarisation of 21%, against 77% measured in a film (arXiv:2412.20531)."}, "notes": ["It's in PBEsol since the DFT code's linear response in r²SCAN doesn't take magnets.", "The remaining notes are on the crystal's structure and ground state.", "r²SCAN+rVV10 can give a metal moments that are too large, or that the real one lacks, and can choose the wrong order."], "structure": {"cell": {"a": 14.501, "b": 3.855, "c": 6.981, "beta": 117.95}, "sites": [["Ti", "2a", 0, 0, 0], ["Ti", "4i", 0.2505, 0, 0.298], ["Te", "4i", 0.1091, 0, 0.4516], ["Te", "4i", 0.3635, 0, 0.0312]], "relaxed_in": "r²SCAN+rVV10", "starting_structure": "a calculated one from the Materials Project"}, "values": {"resistivity_300K_microohm_cm": null}, "ground_state": {"method": "r²SCAN+rVV10", "program": "dft", "energy_above_hull_meV_per_atom": 0, "magnetic_order": "ferrimagnetic"}, "notes_on_the_results": {"notes": ["No value is given. PBEsol loses its moments, so the response would be of another state than the ground state's. Either state may be the real one."]}, "run_times": {"this_property": ["PBEsol single point, 2 runs (7 atoms): 10 s (48 k-points, spin-polarised) and 16 s (540 k-points) on 4 vCPUs (AMD EPYC).", "PBEsol single point (7 atoms, 540 k-points, spin-polarised): 12 s on 16 vCPUs (AMD EPYC).", "PBEsol relaxation (7 atoms, 240 k-points, spin-polarised, 8 steps): 34 s on 16 vCPUs (Intel Xeon).", "Together these used 14 vCPU-minutes."]}}